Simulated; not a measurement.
{"formula": "Ir3Ge7", "space_group": "Im-3m", "property": "lattice thermal conductivity", "of": {"temperature_K": 600}, "method": {"name": "the phonons' Boltzmann equation with three-phonon, four-phonon and isotope scattering but none by electrons, and wave-like tunnelling between branches, on forces from r²SCAN", "program": "The DFT code, phono3py 4.13 and FourPhonon 1.3, with our own scripts for the force constants", "known_error": "In our test of r²SCAN near 300 K on 44 crystals that are bonded in three dimensions, it lay typically 13% above single crystals' measured values and 50% above polycrystals', and one in ten was off by a factor of 2. None of those was a metal or a magnet, or held hydrogen."}, "notes": ["The conductivity is a mean over directions, for the perfect lattice as it is at 0 K, whether or not that survives to this temperature.", "The force constants were fitted to the forces in 34 randomly displaced supercells, without the long-range forces of Born charges, which need a gap.", "In r²SCAN the crystal has no gap, or one of under 0.1 eV. Heat that electrons carry, which is most of a good metal's, is left out, and so is their scattering of phonons. In our test, InAs, InSb and black phosphorus, whose calculated gaps are under 0.1 eV, came within 13% of their measured conductivities. Cu, TiC and θ-TaN came within 15% of the lattice's part in published calculations that have that scattering, but W was 4 times as high. Al was about 2 to 3.5 times as high as published even without it.", "The strongest bonds set the cubic forces' share, which says little of a loosely held atom.", "The carriers' medians are weighted by the heat that each mode carries, and that of the free path needn't be the product of the other two. These medians follow whichever modes still carry the heat, so more scattering can raise them.", "Branches are counted from the lowest at each wavevector.", "The phonons' mesh has 343 wavevectors, and a listed mode's share of the heat is that of all its equivalent wavevectors together. The modes nearest Γ also stand for the longer waves that the mesh misses, so their shares, and those of the lowest frequencies, depend on the mesh.", "Tunnelling between branches is in the conductivity, and is left out of the shares of the heat and of the medians. Tunnelling isn't calculated again for any figure in grains, with one isotope or without four-phonon scattering.", "The grains' walls are taken to scatter every phonon.", "The heat capacity and the diffusivity too are the vibrations' alone.", "The supercells' electrons are smeared by 0.2 eV, which weakens any anomaly that comes from the Fermi surface.", "Wavevectors q are in the reciprocal axes of the conventional cell.", "The values leave out spin–orbit coupling."], "values": {"conductivity_W_per_m_K": 3.6, "isotopically_pure_conductivity_W_per_m_K": 3.6, "conductivity_in_100_nm_grains_W_per_m_K": 2.6, "lattice_thermal_diffusivity_mm2_per_s": 1.5, "isochoric_heat_capacity_MJ_per_m3_K": 2.47, "heat_carriers": {"median_free_path_nm": 29, "median_speed_km_per_s": 2.8, "median_lifetime_ps": 7.9, "percent_of_heat_capacity_that_carries_half_the_heat": 0.74}, "frequency_below_which_heat_is_carried_cm-1": {"50%": 54, "90%": 120}, "percent_of_heat_by_frequency_cm-1": {"0 to 40": 40, "40 to 60": 14, "60 to 80": 16, "80 to 100": 12, "100 to 120": 7, "120 to 140": 3, "140 to 160": 2, "160 to 180": 2, "over 180": 3}, "percent_of_heat_by_branch": {"1": 22, "2": 27, "3": 26, "4": 4, "5": 1, "6": 2, "7 to 60": 18}, "modes_that_carry_the_most_heat": [{"branch": 3, "at": "q = (1/7, 1/7, 0)", "equivalent_wavevectors": 12, "frequency_cm-1": 39, "speed_km_per_s": 4.9, "lifetime_ps": 20, "percent_of_heat": 11.8}, {"branch": 2, "at": "q = (1/7, 1/7, 0)", "equivalent_wavevectors": 12, "frequency_cm-1": 23, "speed_km_per_s": 2.9, "lifetime_ps": 55, "percent_of_heat": 11.5}, {"branch": 1, "at": "q = (1/7, 1/7, 0)", "equivalent_wavevectors": 12, "frequency_cm-1": 22, "speed_km_per_s": 2.8, "lifetime_ps": 33, "percent_of_heat": 6.3}, {"branch": 3, "at": "q = (2/7, 1/7, 1/7)", "equivalent_wavevectors": 24, "frequency_cm-1": 66, "speed_km_per_s": 4.5, "lifetime_ps": 7.9, "percent_of_heat": 5.7}, {"branch": 2, "at": "q = (2/7, 1/7, 1/7)", "equivalent_wavevectors": 24, "frequency_cm-1": 39, "speed_km_per_s": 2.7, "lifetime_ps": 13, "percent_of_heat": 3.4}, {"branch": 3, "at": "q = (3/7, 1/7, 0)", "equivalent_wavevectors": 24, "frequency_cm-1": 82, "speed_km_per_s": 3.9, "lifetime_ps": 6.7, "percent_of_heat": 3.3}, {"branch": 1, "at": "q = (2/7, 1/7, 1/7)", "equivalent_wavevectors": 24, "frequency_cm-1": 38, "speed_km_per_s": 2.7, "lifetime_ps": 12, "percent_of_heat": 3.1}, {"branch": 1, "at": "q = (3/7, 2/7, 1/7)", "equivalent_wavevectors": 48, "frequency_cm-1": 56, "speed_km_per_s": 2.3, "lifetime_ps": 7.5, "percent_of_heat": 2.5}], "heat_capacity_weighted_anharmonic_linewidth_percent_of_frequency": 2.2, "cubic_forces_at_classical_thermal_displacements_percent_of_harmonic": 23, "four_phonon_percent_of_heat_carrying_phonons_scattering": 6, "tunnelling_percent_of_conductivity": 10}, "structure": {"cell": {"a": 8.704}, "sites": [["Ir", "12e", 0.3398, 0, 0], ["Ge", "12d", 0.25, 0, 0.5], ["Ge", "16f", 0.1673, 0.1673, 0.1673]], "relaxed_in": "r²SCAN", "starting_structure": "a calculated one from the Materials Project"}, "ground_state": {"method": "r²SCAN", "program": "dft", "energy_above_hull_meV_per_atom": 10, "magnetic_order": "none"}, "notes_on_the_results": {"notes": ["The conductivity would be 7% higher without four-phonon scattering, and unchanged in the relaxation-time approximation.", "Our own correction for the longest sound waves, which phono3py's mesh samples poorly, gives 15% of the conductivity.", "A separate calculation of its harmonic spectrum, by frozen waves, found no imaginary mode at its own wavevectors.", "The remaining notes are on the crystal's structure and ground state.", "Spin–orbit coupling takes the ground state's density of states at the Fermi level from 0.07 to 0.13 per eV per atom."]}, "run_times": {"this_property": ["Drawing of randomly displaced supercells: 2 s on 4 vCPUs (AMD EPYC).", "r²SCAN single point, 38 runs: from 48 s (60 atoms, 18 k-points) to 18 min (100 atoms, 36 k-points) on 16 vCPUs, summing to 2.3 h.", "phono3py and FourPhonon, phonon Boltzmann transport with three-phonon scattering and randomly sampled four-phonon processes, after a fit of force constants to given forces (20 atoms, 343 three-phonon q-points): 67 s on 16 vCPUs (Intel Xeon).", "Together these used 37 vCPU-hours."]}}